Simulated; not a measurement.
{"formula": "Ba2Mg3In5", "space_group": "P-4m2", "property": "surface energy and work function", "of": {"face": "(0 0 1)", "terminations": ["In, with 2 Mg at 1.68 Å beneath it as cut", "Ba, with In at 1.39 Å beneath it as cut"]}, "method": {"name": "r²SCAN on a slab", "program": "dft", "known_error": "In our r²SCAN tests, work functions were 0.2 eV too low on average and up to 0.7 (37 faces of 16 crystals), and five elements' mean surface energies within 21% of measurement; compounds' are untested."}, "notes": ["The surface stress is rough: in our test on one face of a metal, it went from 0.8 to 1.9 N/m with the mesh and the thickness.", "The cut breaks 17.0 Ba–In (3.74 Å), 17.0 Ba–Mg (3.99 Å) and 4.2 In–In (2.88 Å) bonds per nm², for the two new faces together.", "The slab's two sides differ, so its energy and stress are their means, and any pair of numbers is in the order of the terminations.", "The slab is bare and stoichiometric. A learned potential (PET-OMat) chose its cut and starting positions, from which r²SCAN relaxed it, with its middle held. A reconstruction may have been missed, and no other thickness was tried."], "caution": "The crystal's structure or ground state is in some doubt; see the notes after the results.", "structure": {"cell": {"a": 4.857, "c": 12.601}, "sites": [["Ba", "2g", 0, 0.5, 0.2516], ["Mg", "1a", 0, 0, 0], ["Mg", "1b", 0.5, 0.5, 0], ["Mg", "1c", 0.5, 0.5, 0.5], ["In", "1d", 0, 0, 0.5], ["In", "2g", 0, 0.5, 0.6378], ["In", "2g", 0, 0.5, 0.8667]], "relaxed_in": "r²SCAN", "starting_structure": "a calculated one, made by putting other elements into a structure from the Materials Project or the Crystallography Open Database and relaxing it with the learned potential PET-OMat", "slab": {"atoms": 10, "thickness_A": 12.6, "surface_cell": {"a": 4.86, "b": 4.86, "gamma": 90.0}}}, "values": {"mean_surface_energy_J_per_m2": 0.81, "work_function_eV": [4.06, 1.97], "mean_tensile_surface_stress_averaged_over_directions_N_per_m": -0.1, "outer_atoms_move_out_from_slab_middle_A": [{"In": -0.12}, {"Ba": -0.35}]}, "ground_state": {"method": "r²SCAN", "program": "dft", "energy_above_hull_meV_per_atom": 0, "magnetic_order": "none"}, "notes_on_the_results": {"notes": ["Another cut of this face gives 0.82 J/m², as the mean of its two sides.", "The remaining notes are on the crystal's structure and ground state.", "Learned potentials relaxed some other structures of this formula and put them higher, and DFT didn't calculate them, so one may still be lower."]}, "run_times": {"this_property": ["The learned potential PET-OMat, first guess at the structure, which DFT may not use (10 atoms): 7 s on 4 vCPUs (Intel Xeon).", "The learned potential PET-OMat, screening and relaxations of candidate slabs, 3 runs (at most 112 atoms): from 26 s (1 face) to 3.9 min (13 faces) on 16 vCPUs, summing to 4.8 min.", "r²SCAN relaxation in a fixed cell, 4 runs (cell with vacuum): from 29 s (10 atoms, 64 k-points, 4 steps) to 91 s (40 atoms, 18 k-points, 5 steps) on 16 vCPUs, summing to 3.2 min.", "r²SCAN single point, 7 runs: from 20 s (10 atoms, 864 k-points) to 80 s (20 atoms, 432 k-points) on 16 vCPUs, summing to 6.0 min.", "r²SCAN single point (10 atoms, 144 k-points, cell with vacuum): 72 s on 4 vCPUs (Intel Xeon).", "Together these used 3.8 vCPU-hours.", "These runs were for 4 cuts of its faces together."]}}